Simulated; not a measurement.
{"formula": "CdInIBr4", "space_group": "C2/m", "property": "electric field gradients and quadrupole couplings", "method": {"name": "r²SCAN+rVV10", "program": "dft", "known_error": "In our tests on 74 crystals, 83 quadrupole couplings of various elements lay typically 10% from the measured ones, and within 25% four times in five, though small ones can be far off."}, "notes": ["The gradients are for atoms at rest. Vzz is the tensor's principal value of largest size. A coupling is the size of eQVzz/h, for the isotope's tabulated quadrupole moment Q (Stone, IAEA, INDC(NDS)-0833, 2021). A site's number counts its element's sites in the structure's order.", "Spin–orbit coupling is left out, which can move the gradients at and beside In and I. In our tests it moved some heavy elements' by next to nothing, and Bi's in Bi₂Se₃ by over half.", "The remaining notes are on the crystal's structure and ground state.", "The gap of a halide in r²SCAN+rVV10 is typically 25 to 35% too narrow, by our tests."], "caution": "Some of these results are doubtful; see the notes after them.", "values": {"sites": {"Cd": {"Vzz_1e21_V_per_m2": -2.8, "asymmetry": 0.64}, "In": {"Vzz_1e21_V_per_m2": 12.4, "asymmetry": 0.89, "isotope": "115In", "quadrupole_coupling_size_MHz": 231, "highest_NQR_line_MHz": 35.9}, "I": {"Vzz_1e21_V_per_m2": -43.6, "asymmetry": 0.4, "isotope": "127I", "quadrupole_coupling_size_MHz": 726, "highest_NQR_line_MHz": 211}, "Br1": {"Vzz_1e21_V_per_m2": 44.8, "asymmetry": 0.07, "Vzz_axis": "towards a neighbouring In", "isotope": "79Br", "quadrupole_coupling_size_MHz": 334, "highest_NQR_line_MHz": 167}, "Br2": {"Vzz_1e21_V_per_m2": 45.8, "asymmetry": 0.05, "Vzz_axis": "towards a neighbouring In", "isotope": "79Br", "quadrupole_coupling_size_MHz": 342, "highest_NQR_line_MHz": 171}, "Br3": {"Vzz_1e21_V_per_m2": -29.1, "asymmetry": 0.83, "Vzz_axis": "at 90° to its shortest bond (to In)", "isotope": "79Br", "quadrupole_coupling_size_MHz": 217, "highest_NQR_line_MHz": 120}}}, "structure": {"cell": {"a": 14.539, "b": 7.958, "c": 9.778, "beta": 102.53}, "sites": [["Cd", "4i", 0.1157, 0, 0.0802], ["In", "4i", 0.3915, 0, 0.7466], ["I", "4i", 0.0399, 0, 0.792], ["Br", "4i", 0.3537, 0, 0.4888], ["Br", "4i", 0.4378, 0, 0.1442], ["Br", "8j", 0.2157, 0.2668, 0.1784]], "relaxed_in": "r²SCAN+rVV10", "starting_structure": "a calculated one from the Alexandria database"}, "ground_state": {"method": "r²SCAN+rVV10", "program": "dft", "energy_above_hull_meV_per_atom": 127, "magnetic_order": "none"}, "notes_on_the_results": {"notes": ["By Löwdin's projections, Br1's p orbital along the axis of Vzz holds 1.54 electrons, and the two across it 1.92 each on average; Br2's p orbital along the axis of Vzz holds 1.54 electrons, and the two across it 1.92 each on average; Br3's p orbital along the axis of Vzz holds 1.95 electrons, and the two across it 1.74 each on average. These counts move charge from anions to cations, so they compare only between sites with like neighbours, and to about 0.03 electron. In our tests such counts followed large changes of a gradient, but not always those of about 10%.", "Where the asymmetry is near 1, Vzz's sign and axis say little.", "The remaining notes are on the crystal's structure and ground state.", "The crystal's relaxation moved far from the starting structure."]}, "run_times": {"this_property": ["r²SCAN+rVV10 single point with electric field gradients (14 atoms, 72 k-points): 14 s on 16 vCPUs (Intel Xeon).", "r²SCAN+rVV10 single point (14 atoms, 72 k-points): 21 s on 16 vCPUs (Intel Xeon).", "Together these used 9.3 vCPU-minutes."]}}